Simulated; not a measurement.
{"formula": "Mg6Ge2Si", "space_group": "Immm", "property": "lattice thermal conductivity", "of": {"temperature_K": 300}, "method": {"name": "the phonons' Boltzmann equation with three-phonon, four-phonon and isotope scattering, and wave-like tunnelling between branches, on forces from r²SCAN", "program": "The DFT code, phono3py 4.13 and FourPhonon 1.3, with our own scripts for the force constants", "known_error": "In our test of r²SCAN near 300 K on 44 crystals that are bonded in three dimensions, it lay typically 13% above single crystals' measured values and 50% above polycrystals', and one in ten was off by a factor of 2."}, "notes": ["Ge and Si are ordered here on sites with like surroundings, over which a real sample may mix them at random. The conductivity is the ordered model's. Scattering by disorder is left out, so the disordered alloy's may be several times lower, above all where it mixes unlike masses.", "The conductivity is a mean over directions, for the perfect lattice as it is at 0 K, whether or not that survives to this temperature.", "The force constants were fitted to the forces in 132 randomly displaced supercells, with Born charges found by perturbation theory with r²SCAN.", "The strongest bonds set the cubic forces' share, which says little of a loosely held atom.", "The carriers' medians are weighted by the heat that each mode carries, and that of the free path needn't be the product of the other two. These medians follow whichever modes still carry the heat, so more scattering can raise them.", "Branches are counted from the lowest at each wavevector.", "The phonons' mesh has 1,170 wavevectors, and a listed mode's share of the heat is that of all its equivalent wavevectors together. The modes nearest Γ also stand for the longer waves that the mesh misses, so their shares, and those of the lowest frequencies, depend on the mesh.", "Tunnelling between branches is in the conductivity, and is left out of the shares of the heat and of the medians.", "An element's sites are numbered in the order in which the structure lists them.", "Wavevectors q are in the reciprocal axes of the conventional cell."], "caution": "The crystal's structure or ground state is in some doubt; see the notes after the results.", "values": {"conductivity_W_per_m_K": 6.7, "conductivity_by_axis_W_per_m_K": {"a": 7.1, "b": 6.8, "c": 6.0}, "isotopically_pure_conductivity_W_per_m_K": 7.0, "conductivity_in_100_nm_grains_W_per_m_K": 4.6, "conductivity_by_axis_within_one_100_nm_grain_W_per_m_K": {"a": 5.0, "b": 4.8, "c": 4.0}, "frequency_below_which_heat_is_carried_in_100_nm_grains_cm-1": {"50%": 102, "90%": 224}, "percent_of_heat_by_the_lowest_three_branches_in_100_nm_grains": 57, "lattice_thermal_diffusivity_mm2_per_s": 3.8, "isochoric_heat_capacity_MJ_per_m3_K": 1.77, "heat_carriers": {"median_free_path_nm": 28, "median_speed_km_per_s": 3.3, "median_lifetime_ps": 8.3, "percent_of_heat_capacity_that_carries_half_the_heat": 1.4}, "frequency_below_which_heat_is_carried_cm-1": {"50%": 80, "90%": 211}, "percent_of_heat_by_frequency_cm-1": {"0 to 25": 6, "25 to 50": 21, "50 to 75": 19, "75 to 100": 16, "100 to 125": 9, "125 to 150": 4, "150 to 175": 4, "175 to 200": 7, "200 to 225": 6, "225 to 250": 4, "over 250": 3}, "percent_of_heat_by_branch": {"1": 18, "2": 25, "3": 25, "4": 3, "5": 2, "6": 2, "7 to 27": 25}, "modes_that_carry_the_most_heat": [{"branch": 3, "at": "q = (1/13, 0, 1/5)", "equivalent_wavevectors": 4, "frequency_cm-1": 50, "speed_km_per_s": 6.4, "lifetime_ps": 32, "percent_of_heat": 2.4}, {"branch": 3, "at": "q = (0, 1/9, 0)", "equivalent_wavevectors": 2, "frequency_cm-1": 39, "speed_km_per_s": 6.5, "lifetime_ps": 44, "percent_of_heat": 2.1}, {"branch": 3, "at": "q = (1/13, 1/9, 1/5)", "equivalent_wavevectors": 8, "frequency_cm-1": 62, "speed_km_per_s": 6.0, "lifetime_ps": 16, "percent_of_heat": 1.9}, {"branch": 3, "at": "q = (0, 0, 1/5)", "equivalent_wavevectors": 2, "frequency_cm-1": 32, "speed_km_per_s": 6.4, "lifetime_ps": 49, "percent_of_heat": 1.9}, {"branch": 3, "at": "q = (1/13, 0, 0)", "equivalent_wavevectors": 2, "frequency_cm-1": 37, "speed_km_per_s": 6.3, "lifetime_ps": 39, "percent_of_heat": 1.8}, {"branch": 2, "at": "q = (1/13, 1/9, 1/5)", "equivalent_wavevectors": 8, "frequency_cm-1": 40, "speed_km_per_s": 4.0, "lifetime_ps": 33, "percent_of_heat": 1.7}, {"branch": 2, "at": "q = (1/13, 0, 0)", "equivalent_wavevectors": 2, "frequency_cm-1": 25, "speed_km_per_s": 4.2, "lifetime_ps": 79, "percent_of_heat": 1.6}, {"branch": 3, "at": "q = (0, 1/9, 1/5)", "equivalent_wavevectors": 4, "frequency_cm-1": 50, "speed_km_per_s": 6.4, "lifetime_ps": 21, "percent_of_heat": 1.6}], "heat_capacity_weighted_anharmonic_linewidth_percent_of_frequency": 1.2, "cubic_forces_at_classical_thermal_displacements_percent_of_harmonic": 19, "four_phonon_percent_of_heat_carrying_phonons_scattering": 6, "tunnelling_percent_of_conductivity": 5}, "structure": {"cell": {"a": 4.495, "b": 6.357, "c": 13.485}, "sites": [["Mg", "4g", 0, 0.2509, 0], ["Mg", "8l", 0, 0.2495, 0.3338], ["Ge", "4i", 0, 0, 0.1667], ["Si", "2c", 0.5, 0.5, 0]], "relaxed_in": "r²SCAN", "starting_structure": "a calculated one from the Materials Project"}, "ground_state": {"method": "r²SCAN", "program": "dft", "energy_above_hull_meV_per_atom": 0, "magnetic_order": "none"}, "notes_on_the_results": {"notes": ["The conductivity would be 6% higher without four-phonon scattering, and unchanged in the relaxation-time approximation.", "Our own correction for the longest sound waves, which phono3py's mesh samples poorly, gives 10% of the conductivity.", "The grains' walls are taken to scatter every phonon. The conductivity in grains includes 0.30 W/(m K) of tunnelling, which was calculated again with the walls' scattering added to the modes' widths. The values by axis within one grain include tunnelling.", "Tunnelling isn't calculated again for the mean values without four-phonon scattering and with one isotope of each element, but is held at 0.30 W/(m K).", "By the fitted force constants, the lowest optical mode at Γ is 121 cm⁻¹, moving the atoms mostly along a, with 84% of its kinetic energy on Ge and 16% on Mg (16% on Mg2); and the lowest mode of the waves that double the cell, at the zone-boundary point q = (0, 0, 1), is 85 cm⁻¹, moving the atoms mostly along a, with 72% of its kinetic energy on Ge and 28% on Mg (28% on Mg2). A mode can be low because its atoms are heavy, so these shares needn't show which atom is held most loosely.", "A separate calculation of its harmonic spectrum, by frozen waves, found no imaginary mode at its own wavevectors.", "The remaining notes are on the crystal's structure and ground state.", "In r²SCAN, a gap as narrow as this crystal's is often half the real one, or less."]}, "run_times": {"this_property": ["Drawing of randomly displaced supercells: 2 s on 4 vCPUs (AMD EPYC).", "r²SCAN single point, 136 runs: from 10 s (27 atoms, 24 k-points) to 42 s (45 atoms, 60 k-points) on 16 vCPUs (AMD EPYC), summing to 44 min.", "r²SCAN DFPT permittivity and Born charges with their ground state (9 atoms, 192 k-points, further k-points of its own for the field's response): 37 s on 16 vCPUs (AMD EPYC).", "phono3py and FourPhonon, phonon Boltzmann transport with three-phonon scattering and randomly sampled four-phonon processes, after a fit of force constants to given forces (9 atoms, 1,170 three-phonon q-points): 5.5 min on 16 vCPUs (AMD EPYC).", "Together these used 13 vCPU-hours."]}}